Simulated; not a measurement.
{"series": "Core levels of the products of the adsorption of ZrCl4 on bare oxides", "what_changes": "the oxide", "about": "These values are gathered from the members' own records, and the series may have further members that aren't given here. A pair of members is compared in the methods that have both. The methods disagree on it if two put it in opposite orders, each by more than any stated margin, and it's otherwise too close to tell if one is within that margin. Signs are counted likewise. A percentage is null where the mean size is within the margin. Agreement between methods doesn't show that they're right.", "quantities": [{"quantity": "Zr 3d5/2 binding energy from the clean face's vacuum level, in eV", "methods_and_checks": ["Plane-wave PAW DFT in VASP 6.6.1, as the difference of total energies with and without a core hole, corrected on a surface for the hole's periodic images. Each functional takes the same structure, which r²SCAN+rVV10 in our DFT code relaxed, mostly from a learned potential's proposal. Each element's binding energies are tied to one measured line, so the functionals' agreement on their size shows little, and it's their changes between members that test them. The runs have a frozen core, and on our test molecules r²SCAN's 2p shifts of Al, Si, P and S were on average 6 to 7% larger than all-electron PySCF's, by up to 0.6 eV, and some metals' were off by as large a share or more. A small shift whose initial- and final-state parts nearly cancel can be off by a larger one. A member with unlike atoms of an element gives the sort that its note names. Unless the quantity names an element, that atom can be of another element from one member to the next, as the one that binds comes first. Outside metals each face has its own zero, its vacuum level, so a change of binding energy between faces includes that of their potentials, and spectra wouldn't show it as it stands. Members can differ in their site and coverage, and their own records have the known errors."], "members": [{"member": "bare β-Ga₂O₃(010)", "note": "3d5/2 of Zr in Cl3Zr, bonded to 3 Cl, and to 3 O of the surface; its sort is unchecked against measurements", "r²SCAN": 187.5, "HSE06": 187.51, "PBEsol": 187.11}, {"member": "bare bixbyite In₂O₃(111)", "note": "3d5/2 of Zr in Cl3Zr, bonded to 3 Cl, and to 3 O of the surface; its sort is unchecked against measurements", "r²SCAN": 187.42, "HSE06": 187.44, "PBEsol": 187.02}], "agreement": {"margin": 0.1, "all methods": {"on_each_member's_sign": {"agree": 2, "disagree": 0}, "on_each_pair's_order": {"agree": 0, "disagree": 0, "too_close_to_tell": 1}}, "HSE06 against r²SCAN": {"on_each_member's_sign": {"agree": 2, "disagree": 0}, "on_each_pair's_order": {"agree": 0, "disagree": 0, "too_close_to_tell": 1}, "mean_difference": 0.015, "mean_absolute_difference_as_percent_of_the_mean_size": 0.0, "mean_absolute_difference_in_changes_between_members_as_percent_of_their_mean_size": null}, "PBEsol against r²SCAN": {"on_each_member's_sign": {"agree": 2, "disagree": 0}, "on_each_pair's_order": {"agree": 0, "disagree": 0, "too_close_to_tell": 1}, "mean_difference": -0.395, "mean_absolute_difference_as_percent_of_the_mean_size": 0.2, "mean_absolute_difference_in_changes_between_members_as_percent_of_their_mean_size": null}}}, {"quantity": "shift from free ZrCl4's Zr bonded to 4 Cl, in eV", "methods_and_checks": ["Plane-wave PAW DFT in VASP 6.6.1, as the difference of total energies with and without a core hole, corrected on a surface for the hole's periodic images. Each functional takes the same structure, which r²SCAN+rVV10 in our DFT code relaxed, mostly from a learned potential's proposal. Each element's binding energies are tied to one measured line, so the functionals' agreement on their size shows little, and it's their changes between members that test them. The runs have a frozen core, and on our test molecules r²SCAN's 2p shifts of Al, Si, P and S were on average 6 to 7% larger than all-electron PySCF's, by up to 0.6 eV, and some metals' were off by as large a share or more. A small shift whose initial- and final-state parts nearly cancel can be off by a larger one. A member with unlike atoms of an element gives the sort that its note names. Unless the quantity names an element, that atom can be of another element from one member to the next, as the one that binds comes first. Outside metals each face has its own zero, its vacuum level, so a change of binding energy between faces includes that of their potentials, and spectra wouldn't show it as it stands. Members can differ in their site and coverage, and their own records have the known errors."], "members": [{"member": "bare β-Ga₂O₃(010)", "note": "3d5/2 of Zr in Cl3Zr, bonded to 3 Cl, and to 3 O of the surface; counted from free ZrCl4's Zr bonded to 4 Cl; its sort is unchecked against measurements", "r²SCAN": -1.85, "HSE06": -1.84, "PBEsol": -1.84}, {"member": "bare bixbyite In₂O₃(111)", "note": "3d5/2 of Zr in Cl3Zr, bonded to 3 Cl, and to 3 O of the surface; counted from free ZrCl4's Zr bonded to 4 Cl; its sort is unchecked against measurements", "r²SCAN": -1.93, "HSE06": -1.91, "PBEsol": -1.93}], "agreement": {"margin": 0.1, "all methods": {"on_each_member's_sign": {"agree": 2, "disagree": 0}, "on_each_pair's_order": {"agree": 0, "disagree": 0, "too_close_to_tell": 1}}, "HSE06 against r²SCAN": {"on_each_member's_sign": {"agree": 2, "disagree": 0}, "on_each_pair's_order": {"agree": 0, "disagree": 0, "too_close_to_tell": 1}, "mean_difference": 0.015, "mean_absolute_difference_as_percent_of_the_mean_size": 0.8, "mean_absolute_difference_in_changes_between_members_as_percent_of_their_mean_size": null}, "PBEsol against r²SCAN": {"on_each_member's_sign": {"agree": 2, "disagree": 0}, "on_each_pair's_order": {"agree": 0, "disagree": 0, "too_close_to_tell": 1}, "mean_difference": 0.005, "mean_absolute_difference_as_percent_of_the_mean_size": 0.3, "mean_absolute_difference_in_changes_between_members_as_percent_of_their_mean_size": null}}}, {"quantity": "Cl 2p3/2 binding energy from the clean face's vacuum level, in eV", "methods_and_checks": ["Plane-wave PAW DFT in VASP 6.6.1, as the difference of total energies with and without a core hole, corrected on a surface for the hole's periodic images. Each functional takes the same structure, which r²SCAN+rVV10 in our DFT code relaxed, mostly from a learned potential's proposal. Each element's binding energies are tied to one measured line, so the functionals' agreement on their size shows little, and it's their changes between members that test them. The runs have a frozen core, and on our test molecules r²SCAN's 2p shifts of Al, Si, P and S were on average 6 to 7% larger than all-electron PySCF's, by up to 0.6 eV, and some metals' were off by as large a share or more. A small shift whose initial- and final-state parts nearly cancel can be off by a larger one. A member with unlike atoms of an element gives the sort that its note names. Unless the quantity names an element, that atom can be of another element from one member to the next, as the one that binds comes first. Outside metals each face has its own zero, its vacuum level, so a change of binding energy between faces includes that of their potentials, and spectra wouldn't show it as it stands. Members can differ in their site and coverage, and their own records have the known errors."], "members": [{"member": "bare β-Ga₂O₃(010)", "note": "2p3/2 of Cl, bonded to 2 Ga of the surface; its sort is unchecked against measurements", "r²SCAN": 205.65, "HSE06": 205.68, "PBEsol": 205.62}, {"member": "bare bixbyite In₂O₃(111)", "note": "2p3/2 of Cl, bonded to 2 In of the surface; its sort is unchecked against measurements", "r²SCAN": 203.33, "HSE06": 203.29, "PBEsol": 203.37}], "agreement": {"margin": 0.1, "all methods": {"on_each_member's_sign": {"agree": 2, "disagree": 0}, "on_each_pair's_order": {"agree": 1, "disagree": 0}}, "HSE06 against r²SCAN": {"on_each_member's_sign": {"agree": 2, "disagree": 0}, "on_each_pair's_order": {"agree": 1, "disagree": 0}, "mean_difference": -0.005, "mean_absolute_difference_as_percent_of_the_mean_size": 0.0, "mean_absolute_difference_in_changes_between_members_as_percent_of_their_mean_size": 3.0}, "PBEsol against r²SCAN": {"on_each_member's_sign": {"agree": 2, "disagree": 0}, "on_each_pair's_order": {"agree": 1, "disagree": 0}, "mean_difference": 0.005, "mean_absolute_difference_as_percent_of_the_mean_size": 0.0, "mean_absolute_difference_in_changes_between_members_as_percent_of_their_mean_size": 3.0}}}, {"quantity": "shift from free ZrCl4's Cl bonded to Zr, in eV", "methods_and_checks": ["Plane-wave PAW DFT in VASP 6.6.1, as the difference of total energies with and without a core hole, corrected on a surface for the hole's periodic images. Each functional takes the same structure, which r²SCAN+rVV10 in our DFT code relaxed, mostly from a learned potential's proposal. Each element's binding energies are tied to one measured line, so the functionals' agreement on their size shows little, and it's their changes between members that test them. The runs have a frozen core, and on our test molecules r²SCAN's 2p shifts of Al, Si, P and S were on average 6 to 7% larger than all-electron PySCF's, by up to 0.6 eV, and some metals' were off by as large a share or more. A small shift whose initial- and final-state parts nearly cancel can be off by a larger one. A member with unlike atoms of an element gives the sort that its note names. Unless the quantity names an element, that atom can be of another element from one member to the next, as the one that binds comes first. Outside metals each face has its own zero, its vacuum level, so a change of binding energy between faces includes that of their potentials, and spectra wouldn't show it as it stands. Members can differ in their site and coverage, and their own records have the known errors."], "members": [{"member": "bare β-Ga₂O₃(010)", "note": "2p3/2 of Cl, bonded to 2 Ga of the surface; counted from free ZrCl4's Cl bonded to Zr; its sort is unchecked against measurements", "r²SCAN": -0.35, "HSE06": -0.34, "PBEsol": -0.39}, {"member": "bare bixbyite In₂O₃(111)", "note": "2p3/2 of Cl, bonded to 2 In of the surface; counted from free ZrCl4's Cl bonded to Zr; its sort is unchecked against measurements", "r²SCAN": -2.66, "HSE06": -2.73, "PBEsol": -2.64}], "agreement": {"margin": 0.1, "all methods": {"on_each_member's_sign": {"agree": 2, "disagree": 0}, "on_each_pair's_order": {"agree": 1, "disagree": 0}}, "HSE06 against r²SCAN": {"on_each_member's_sign": {"agree": 2, "disagree": 0}, "on_each_pair's_order": {"agree": 1, "disagree": 0}, "mean_difference": -0.03, "mean_absolute_difference_as_percent_of_the_mean_size": 2.7, "mean_absolute_difference_in_changes_between_members_as_percent_of_their_mean_size": 3.5}, "PBEsol against r²SCAN": {"on_each_member's_sign": {"agree": 2, "disagree": 0}, "on_each_pair's_order": {"agree": 1, "disagree": 0}, "mean_difference": -0.01, "mean_absolute_difference_as_percent_of_the_mean_size": 2.0, "mean_absolute_difference_in_changes_between_members_as_percent_of_their_mean_size": 2.6}}}, {"quantity": "shift from the substrate's own line, of a surface atom that the species has changed, in eV", "methods_and_checks": ["Plane-wave PAW DFT in VASP 6.6.1, as the difference of total energies with and without a core hole, corrected on a surface for the hole's periodic images. Each functional takes the same structure, which r²SCAN+rVV10 in our DFT code relaxed, mostly from a learned potential's proposal. Each element's binding energies are tied to one measured line, so the functionals' agreement on their size shows little, and it's their changes between members that test them. The runs have a frozen core, and on our test molecules r²SCAN's 2p shifts of Al, Si, P and S were on average 6 to 7% larger than all-electron PySCF's, by up to 0.6 eV, and some metals' were off by as large a share or more. A small shift whose initial- and final-state parts nearly cancel can be off by a larger one. A member with unlike atoms of an element gives the sort that its note names. Unless the quantity names an element, that atom can be of another element from one member to the next, as the one that binds comes first. Outside metals each face has its own zero, its vacuum level, so a change of binding energy between faces includes that of their potentials, and spectra wouldn't show it as it stands. Members can differ in their site and coverage, and their own records have the known errors."], "members": [{"member": "bare β-Ga₂O₃(010)", "note": "2p3/2 of surface Ga bonded to 3 O, and to Cl of the species; the mean of 2 at 0.12 and 1 at 0.68 in r²SCAN; its sort is unchecked against measurements", "r²SCAN": 0.31, "HSE06": 0.29, "PBEsol": 0.31}, {"member": "bare bixbyite In₂O₃(111)", "note": "3d5/2 of surface In bonded to 5 O, and to Cl of the species; the mean of 1 at -0.08 and 3 at 0.47 in r²SCAN; its sort is unchecked against measurements", "r²SCAN": 0.33, "HSE06": 0.33, "PBEsol": 0.3}], "agreement": {"margin": 0.1, "all methods": {"on_each_member's_sign": {"agree": 2, "disagree": 0}, "on_each_pair's_order": {"agree": 0, "disagree": 0, "too_close_to_tell": 1}}, "HSE06 against r²SCAN": {"on_each_member's_sign": {"agree": 2, "disagree": 0}, "on_each_pair's_order": {"agree": 0, "disagree": 0, "too_close_to_tell": 1}, "mean_difference": -0.01, "mean_absolute_difference_as_percent_of_the_mean_size": 3.1, "mean_absolute_difference_in_changes_between_members_as_percent_of_their_mean_size": null}, "PBEsol against r²SCAN": {"on_each_member's_sign": {"agree": 2, "disagree": 0}, "on_each_pair's_order": {"agree": 0, "disagree": 0, "too_close_to_tell": 1}, "mean_difference": -0.015, "mean_absolute_difference_as_percent_of_the_mean_size": 4.7, "mean_absolute_difference_in_changes_between_members_as_percent_of_their_mean_size": null}}}]}